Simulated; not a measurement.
{"formula": "CrPO4", "space_group": "Pnma", "property": "magnetic ground state among collinear orders", "method": {"name": "r²SCAN+U (U = 1 eV on Cr)", "program": "dft", "known_error": "On oxides and halides with a U in our tests, it told rightly whether a magnet has a net moment or is an antiferromagnet in 158 of 184, missed measured ordered moments by 0.3 μB on average, and gave an order to 10 of 11 that really have none. Its competing phases and elements may have used any of our builds. Put on one zero, their energies agreed within 0.13 meV per atom in nine of ten, but about one magnetic run in fifty ended in another state."}, "notes": ["The moments are spins alone, and a site's is that within a sphere whose radius is about 0.4 of its atom's shortest bond.", "In our tests on oxides, the gap in r²SCAN with a U missed measured ones by 0.5 eV on average, and was about as often too wide as too narrow."], "caution": "Some of these results are doubtful; see the notes after them.", "structure": {"cell": {"a": 9.739, "b": 5.619, "c": 4.694}, "sites": [["Cr", "4c", 0.2307, 0.25, 0.0521], ["P", "4c", 0.4127, 0.25, 0.6146], ["O", "4c", 0.0642, 0.25, 0.8202], ["O", "4c", 0.3884, 0.25, 0.2975], ["O", "8d", 0.1646, 0.5388, 0.2685]], "relaxed_in": "r²SCAN+U (U = 1 eV on Cr)", "starting_structure": "a calculated one from the Alexandria database"}, "values": {"magnetic_order": "ferromagnetic", "kind_of_order_is_decided_in_this_method": false, "net_moment_μB_per_formula_unit": 3.0, "magnetisation_T": 0.54, "site_moments_μB": {"Cr": 2.41}, "list_of_orders": [{"order": "spins opposed in half of the Cr–Cr pairs at 3.68 Å, none at 4.69 Å and none at 5.21 Å", "energy_meV_per_magnetic_atom": -0.4}, {"order": "parallel spins", "energy_meV_per_magnetic_atom": 0}, {"order": "spins opposed in all of the Cr–Cr pairs at 3.68 Å, none at 4.69 Å and none at 5.21 Å", "energy_meV_per_magnetic_atom": 0.3}, {"order": "spins opposed in half of the Cr–Cr pairs at 3.68 Å, none at 4.69 Å and half at 5.21 Å", "energy_meV_per_magnetic_atom": 0.3}]}, "measured": ["Measured on CrPO4 (Cmcm): ordered moment 2.55 μB (for Cr, 5 K, powder neutron diffraction).", "Measured on CrPO4 (Cmcm): ordered moment 2.55 μB (for Cr, give or take 0.1, at 5 K, by neutron diffraction, on a powder)."], "ground_state": {"method": "r²SCAN+U", "program": "dft", "energy_above_hull_meV_per_atom": 28}, "notes_on_the_results": {"notes": ["By their coarse meshes of k-points, the list's energies can be several meV off.", "The lowest orders that were compared lie within 1 meV per magnetic atom of each other, so in this method the crystal would order only below about 10 K, if at all, unless other pairs of spins couple more strongly.", "The crystal lies 28 meV per atom above another structure of this formula, a measured one (COD 1544344) in space group Imma.", "The magnetic order is undecided, since the lowest states are too close to rank with confidence. One of them has opposed spins and no net moment, and the values are for another.", "No state is clearly lower than this one, of those found from 16 collinear starts. The list's distances and energies, per Cr, are from rougher runs with fewer k-points, on the structure relaxed from parallel spins. With the full k-points, and relaxed only where that promised a gain, the best other state lies 0.4 meV per Cr lower. That is so slight that parallel spins are shown by convention. The gap depends on the order: in r²SCAN+U and on the same k-points, another state, with opposed spins and no net moment, has a gap that is 0.15 eV wider. In the rougher runs, an opposed order at +1.6 meV per Cr has a gap in r²SCAN+U that is 0.33 eV wider than parallel spins'. The list leaves out further states, from +0.5 up."]}}